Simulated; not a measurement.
{"formula": "Ba3Fe2RhO9", "space_group": "P-3m1", "property": "magnetocrystalline anisotropy and orbital moments", "method": {"name": "r²SCAN with spin–orbit coupling, in the projected form, by second variation", "program": "dft", "known_error": "Our tests hardly cover such a crystal, and so don't give its error. r²SCAN has no unique form for spins that can tilt. On 60 random magnets with small cells, in the DFT code but with older PAW data and coarser k-meshes, the spin–orbit part in its multicollinear form, which we trust less, differed from the projected form's by a median of 21%, and had the other sign for 6. In the projected form, second variation came within 10% of self-consistent runs for 56 of the 58 of those that had both."}, "notes": ["In the calculated order, spins are opposed in all of the Fe–Fe pairs at 3.87 Å and in none of the Fe–Rh pairs at 4.11 Å. The real crystal's pattern can be another.", "With 4d and 5d ions we have set three insulators against measurements, whose sizes are uncertain by a factor of two or three. For SrRu₂O₆ and NaOsO₃ r²SCAN gave the measured easy axis, but a smaller size, by up to about five times, or fifteen with canting left out. For (NH₄)₂ReF₆, with rubidium standing in for its ammonium, it gave about twice the size that a powder's susceptibility suggests, and the other sign.", "The anisotropy is for 0 K, and includes the dipolar energy. We haven't tested the orbital moments against measurements.", "An element's sites are numbered as they come in the structure.", "The remaining notes are on the crystal's structure and ground state.", "r²SCAN+U can choose the wrong magnetic order, or give one to a crystal that really has none."], "caution": "Some of these results are doubtful; see the notes after them.", "structure": {"cell": {"a": 5.693, "c": 6.982}, "sites": [["Ba", "1a", 0, 0, 0], ["Ba", "2d", "1/3", "2/3", 0.3359], ["Fe", "2d", "1/3", "2/3", 0.8543], ["Rh", "1b", 0, 0, 0.5], ["O", "3e", 0.5, 0, 0], ["O", "6i", 0.1618, 0.8382, 0.6605]], "relaxed_in": "r²SCAN+U (U = 2.5 eV on Fe)", "starting_structure": "a calculated one from the Alexandria database"}, "values": {"anisotropy_constant_MJ_per_m3": 0.036, "anisotropy_energy_meV_per_magnetic_atom": 0.015, "easy_axis": "c", "direction_is_clear_of_the_known_error": false, "orbital_moments_μB": {"spins along c": {"Fe": 0.02, "Rh": 0.023, "O2": 0.007}, "spins along a": {"Fe": 0.019, "Rh": 0.023, "O2": 0.006}}}, "ground_state": {"method": "r²SCAN+U", "program": "dft", "energy_above_hull_meV_per_atom": 15, "magnetic_order": "antiferromagnetic"}, "notes_on_the_results": {"notes": ["These values may be far off, even in sign, since it is an insulator whose Rh has a d orbital of the minority spin that is 57% full.", "Spin–orbit coupling is added to the collinear state by second variation. In r²SCAN the spin moments within atomic spheres are Fe ±3.67, Rh ±1.29, O2 ±0.26 μB. This calculation leaves out the U, so its moments and gap differ from the ground state's. The magnetic atoms are taken to be those of Fe and Rh. Without spin–orbit coupling, and on a rough k-mesh, the gap is about 0.3 eV.", "The easy axis comes out as c. Spins at right angles to it, along a, cost 0.0148 meV per magnetic atom more, so K = 0.0363 MJ/m³, to within about 0.0037 from the k-points and their smearing. K is less than semilocal functionals usually miss by in an insulator, so which direction is easier isn't settled.", "In meV per magnetic atom, the energy along a less that along c is made of +0.048 from spin–orbit coupling in second variation and −0.034 from the dipolar fields between the atoms (without a sample's shape). Half the change in each element's spin–orbit energy is Ba −0.058, Fe +0.021, Rh +0.080, O +0.003. That splits what two elements cause together equally between them, and would add up to the first part if second order were exact.", "Orbital moments are means over a site's atoms, projected on orthogonalised (Löwdin) atomic orbitals, in second variation, and positive where parallel to the atom's spin.", "The dipolar part is summed over the spin density of the run without spin–orbit coupling. It leaves out each atom's field on itself, taking an atom to be all the points that lie nearest to it. With touching spheres as the atoms, it would be −0.032 meV per magnetic atom, in place of −0.034.", "In its projected form, r²SCAN sees the spin density only along the direction that is being tested, so a tilt of the spins away from that direction has no exchange field.", "The finest k-mesh has 400 points, with a smearing of 0.05 eV. The directions are compared by their free energies at that smearing. The PAW data and the cutoff, of 594 eV, are the defaults of the DFT code.", "The remaining notes are on the crystal's structure and ground state.", "The crystal lies 15 meV per atom above another structure of this formula, one built by analogy with a form of Ba₃Fe₂TiO₉, in space group P6_3mc.", "The crystal has moments on Rh, which has no U, and in our tests on such compounds the gap in r²SCAN+U was typically a third of HSE06's.", "The ground state leaves out spin–orbit coupling, which is strong on Rh, and can change or remove the moments, and with them the order and any gap."]}, "run_times": {"this_property": ["r²SCAN single point (30 atoms, 50 k-points, spin-polarised): 14 s on 8 vCPUs (Intel Xeon).", "NumPy and SciPy, dipolar sum over the spin density: 11 s on 8 vCPUs (Intel Xeon).", "r²SCAN single point with force-theorem magnetic anisotropy, continued from the converged state, 2 runs (30 atoms, 50 k-points, spin-polarised): 60 s and 2.6 min (400-point k-mesh for the non-self-consistent bands) on 8 vCPUs (Intel Xeon).", "Together these used 32 vCPU-minutes."]}}